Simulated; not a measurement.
{"material": "amorphous Hf₀.₉Si₀.₁O₂ on Si₃Ge", "family": "amorphous insulators on silicon, germanium and other cubic channels", "design": {"channel": "Si3Ge", "host": "Hf", "guest": "Si", "share": 0.1, "nitrogen": 0}, "what": "one periodic stack of amorphous Hf₀.₉Si₀.₁O₂ and Si₃Ge(001), with two interfaces", "formula": "Hf34Ge24O92Si68", "method": "A stack is periodic, with two abrupt interfaces on Si₃Ge(001), and has no native oxide, interlayer, hydrogen or fixed charge. The insulator has just enough extra anions to take the electrons of the faces' cut bonds. The channel is an unstrained, ordered cell of eight atoms, and not a random alloy. The insulator was melted and quenched between the faces by the learned potential PET-MAD, with every mass set to 25 u, under restraints that keep the channel whole, its back bonds free of anions, the anions apart and the film unpolarised. Then r²SCAN relaxed it for up to about eight steps at one k-point, with the channel's inner planes held, and lined up the two sides by the potentials at their atoms. The insulator's edges are medians over 6 cells of the glass alone, which PET-MAD quenched and r²SCAN relaxed. They are from PBE0 with 1/ε∞ of exact exchange, in one snapshot of PET-MAD's zero-point and 300 K vibrations. The channel's edges are HSE06's at r²SCAN's lattice, with the valence edge raised as spin–orbit coupling raises r²SCAN's. The code is our DFT code, but for the channel's lattice and spin–orbit shift and the glass's ε∞, which are VASP's.", "check_against_measurements": {"summary": "This method failed its check, against internal photoemission from one group on 12 channels and photoemission from seven groups on silicon. Between channels, a change in the insulator's conduction edge over the channel's valence edge was 0.68 eV off (root mean square), where 0.5 was allowed and predicting no change gives 0.70. A change of insulator was 0.69 eV off for electrons, against 0.64, and 0.87 for holes, against 0.92. Without silica, both were about twice as far off as predicting no change. Against internal photoemission, the conduction edges of insulators other than silica lay 0.5 eV too low on silicon, on average, and 0.5 eV too high on germanium. Barriers for holes were 0.7 eV too high on average, and Al₂O₃'s and HfO₂'s on silicon 0.9 to 2.3 eV too high. Nine of the alloy channels weren't compared, SiGe among them. The channel's gap, which the barrier for electrons subtracts, is unchecked, as are the density, the permittivity and the bonds.", "properties": {}}, "caveats": ["The potential feels no long-range field, and it sets where the ions near the interface end up, and so the interface's dipole. Melting eight pairs again in r²SCAN moved their mean barriers by up to 0.7 eV, and the standard errors leave that out.", "A stack has a gap if r²SCAN gives it over 0.3 eV at its one k-point. The others are averaged in, and the mean is unsound if they are the majority.", "By our own rule, a cell is partly crystallised if its cations' strongest Bragg peak is over half a perfect crystal's. Glassy ones have 0.15 to 0.4 of it, and some lie between.", "The hybrid's gaps of these glasses can miss those of real films by about 2 eV either way. Silica's is 9.9 eV against a measured 8.9 (Afanas'ev and Stesmans, 2000)."], "against_photoemission": "This very pair wasn't compared. In the check's Hf₀.₉Si₀.₁O₂ on Si, the insulator's conduction edge over the channel's valence edge is 0.25 eV below one group's measured value, and the barrier for holes is 0.63 eV above one group's measured value. This design may miss by another amount.", "this_stack": {"electron_barrier_ev": 2.079, "hole_barrier_ev": 3.482, "r2scan_gap_at_one_k_point_ev": 1.057}, "mean_of_all_stacks": {"electron_barrier_ev": 2.022, "hole_barrier_ev": 3.543, "percent_with_a_gap": 90.0}, "partly_crystallised": false, "strongest_bragg_peak_of_the_cations": 0.338, "mean_atom_of_the_channel_faces": {"bonds_to_insulator_anions": 2.062, "bonds_to_insulator_cations": 0.0, "bonds_along_the_face": 0.0, "share_with_under_four_bonds": 0.0}, "largest_force_left_ev_angstrom": 0.053, "quench_ps": 13.8, "structure_from_learned_potential": {"lattice_angstrom": [[10.99, 0.0, 0.0], [0.0, 10.99, 0.0], [0.0, 0.0, 31.282]], "sites_fractional": [["Si", 0.0282, 0.0198, 0.4423], ["Si", 0.2172, 0.2397, 0.4362], ["Si", 0.9711, 0.4865, 0.4451], ["Si", 0.2634, 0.766, 0.4305], ["Si", 0.4639, 0.9683, 0.4493], ["Si", 0.7674, 0.276, 0.4467], ["Si", 0.5161, 0.5183, 0.4456], ["Si", 0.7232, 0.7269, 0.4423], ["Ge", 0.109, 0.3816, 0.3955], ["Si", 0.3759, 0.1272, 0.4019], ["Ge", 0.1198, 0.8803, 0.3926], ["Si", 0.3817, 0.6217, 0.3958], ["Ge", 0.6219, 0.3731, 0.4], ["Si", 0.8721, 0.1261, 0.4028], ["Ge", 0.6148, 0.8752, 0.4013], ["Si", 0.8707, 0.6273, 0.3987], ["Si", 0.9919, 0.246, 0.3526], ["Ge", 0.2554, 0.0065, 0.3516], ["Si", 0.9948, 0.7475, 0.3523], ["Ge", 0.2494, 0.4995, 0.3522], ["Si", 0.4984, 0.2474, 0.3545], ["Ge", 0.7483, 0.0009, 0.3556], ["Si", 0.5014, 0.7492, 0.3519], ["Ge", 0.7485, 0.4997, 0.3527], ["Si", 0.1236, 0.1264, 0.3074], ["Si", 0.3764, 0.3736, 0.3074], ["Si", 0.1236, 0.6264, 0.3074], ["Si", 0.3764, 0.8736, 0.3074], ["Si", 0.6236, 0.1264, 0.3074], ["Si", 0.8764, 0.3736, 0.3074], ["Si", 0.6236, 0.6264, 0.3074], ["Si", 0.8764, 0.8736, 0.3074], ["Si", 0.9986, 0.0014, 0.2645], ["Si", 0.2514, 0.2486, 0.2645], ["Si", 0.9986, 0.5014, 0.2645], ["Si", 0.2514, 0.7486, 0.2645], ["Si", 0.4986, 0.0014, 0.2645], ["Si", 0.7514, 0.2486, 0.2645], ["Si", 0.4986, 0.5014, 0.2645], ["Si", 0.7514, 0.7486, 0.2645], ["Ge", 0.1236, 0.3736, 0.2205], ["Si", 0.3764, 0.1264, 0.2205], ["Ge", 0.1236, 0.8736, 0.2205], ["Si", 0.3764, 0.6264, 0.2205], ["Ge", 0.6236, 0.3736, 0.2205], ["Si", 0.8764, 0.1264, 0.2205], ["Ge", 0.6236, 0.8736, 0.2205], ["Si", 0.8764, 0.6264, 0.2205], ["Si", 0.9986, 0.2486, 0.1757], ["Ge", 0.2514, 0.0014, 0.1757], ["Si", 0.9986, 0.7486, 0.1757], ["Ge", 0.2514, 0.5014, 0.1757], ["Si", 0.4986, 0.2486, 0.1757], ["Ge", 0.7514, 0.0014, 0.1757], ["Si", 0.4986, 0.7486, 0.1757], ["Ge", 0.7514, 0.5014, 0.1757], ["Si", 0.1236, 0.1264, 0.1317], ["Si", 0.3764, 0.3736, 0.1317], ["Si", 0.1236, 0.6264, 0.1317], ["Si", 0.3764, 0.8736, 0.1317], ["Si", 0.6236, 0.1264, 0.1317], ["Si", 0.8764, 0.3736, 0.1317], ["Si", 0.6236, 0.6264, 0.1317], ["Si", 0.8764, 0.8736, 0.1317], ["Si", 0.9958, 0.0053, 0.0887], ["Si", 0.2483, 0.2552, 0.0887], ["Si", 0.0003, 0.5001, 0.087], ["Si", 0.2574, 0.7443, 0.0897], ["Si", 0.4988, 0.9982, 0.0902], ["Si", 0.758, 0.2503, 0.0867], ["Si", 0.5091, 0.4927, 0.09], ["Si", 0.7577, 0.746, 0.0864], ["Ge", 0.1092, 0.3623, 0.0421], ["Si", 0.3829, 0.1309, 0.0489], ["Ge", 0.1265, 0.8736, 0.0505], ["Si", 0.3888, 0.6173, 0.0488], ["Ge", 0.6344, 0.3756, 0.0418], ["Si", 0.8825, 0.1322, 0.0405], ["Ge", 0.6236, 0.8745, 0.0462], ["Si", 0.8912, 0.6303, 0.0388], ["Si", 0.0017, 0.1915, 0.9793], ["Ge", 0.2387, 0.0162, 0.0072], ["Si", 0.0033, 0.7818, 0.9991], ["Ge", 0.2429, 0.5151, 0.0049], ["Si", 0.5189, 0.2302, 0.0037], ["Ge", 0.7275, 0.0185, 0.0003], ["Si", 0.5193, 0.7292, 0.0055], ["Ge", 0.746, 0.5215, 0.9914], ["O", 0.5277, 0.6633, 0.8492], ["O", 0.5335, 0.4779, 0.9134], ["Hf", 0.2529, 0.7683, 0.9377], ["O", 0.2993, 0.0591, 0.6743], ["Hf", 0.1341, 0.9427, 0.5381], ["Hf", 0.6825, 0.3861, 0.8859], ["O", 0.975, 0.8336, 0.7782], ["O", 0.2491, 0.4639, 0.8662], ["O", 0.2518, 0.805, 0.5396], ["O", 0.797, 0.7511, 0.7144], ["Hf", 0.1237, 0.6517, 0.5217], ["Hf", 0.1074, 0.4213, 0.9161], ["O", 0.5709, 0.4508, 0.7453], ["Hf", 0.9161, 0.9278, 0.9272], ["Si", 0.1631, 0.5644, 0.7571], ["O", 0.2022, 0.4222, 0.7691], ["Hf", 0.3573, 0.7823, 0.731], ["O", 0.6141, 0.1357, 0.9812], ["O", 0.2755, 0.9506, 0.9547], ["Hf", 0.6065, 0.565, 0.7995], ["O", 0.1813, 0.6509, 0.7995], ["O", 0.0111, 0.5385, 0.4915], ["Hf", 0.4242, 0.8794, 0.5468], ["O", 0.1963, 0.8919, 0.7229], ["O", 0.1326, 0.1168, 0.9803], ["O", 0.4131, 0.5361, 0.796], ["O", 0.52, 0.1434, 0.6948], ["O", 0.6326, 0.8846, 0.668], ["O", 0.4094, 0.2705, 0.7637], ["Hf", 0.615, 0.3605, 0.5337], ["Hf", 0.3896, 0.4402, 0.7375], ["O", 0.6226, 0.6379, 0.9817], ["O", 0.5162, 0.7278, 0.543], ["O", 0.1895, 0.1358, 0.7527], ["O", 0.3969, 0.0543, 0.7978], ["O", 0.2667, 0.4655, 0.9502], ["O", 0.746, 0.5207, 0.8495], ["Si", 0.7072, 0.3977, 0.7321], ["Hf", 0.885, 0.6655, 0.7601], ["O", 0.2791, 0.6015, 0.7257], ["O", 0.5852, 0.3889, 0.828], ["O", 0.7176, 0.735, 0.8964], ["Hf", 0.3633, 0.1061, 0.7343], ["O", 0.7356, 0.2712, 0.7564], ["Hf", 0.2213, 0.0768, 0.9044], ["O", 0.8165, 0.9617, 0.621], ["O", 0.4897, 0.148, 0.6169], ["O", 0.3661, 0.8109, 0.804], ["O", 0.1958, 0.6658, 0.9868], ["O", 0.7681, 0.7682, 0.49], ["O", 0.7022, 0.3697, 0.682], ["O", 0.4543, 0.7746, 0.9613], ["O", 0.7066, 0.5153, 0.5366], ["O", 0.3555, 0.8097, 0.6665], ["O", 0.5253, 0.7028, 0.7439], ["Si", 0.6937, 0.8819, 0.6192], ["Hf", 0.6716, 0.0933, 0.8942], ["Hf", 0.4733, 0.9931, 0.6536], ["O", 0.4355, 0.2944, 0.9688], ["O", 0.7082, 0.9462, 0.7798], ["O", 0.011, 0.327, 0.9589], ["Hf", 0.0697, 0.0002, 0.7571], ["O", 0.5708, 0.9234, 0.5941], ["Hf", 0.2069, 0.907, 0.6537], ["O", 0.9518, 0.6289, 0.8245], ["O", 0.0566, 0.8001, 0.6559], ["O", 0.7072, 0.2523, 0.4937], ["O", 0.9205, 0.8035, 0.8743], ["O", 0.0605, 0.0023, 0.8941], ["Hf", 0.6498, 0.8313, 0.7332], ["O", 0.6186, 0.6238, 0.4575], ["O", 0.3541, 0.8653, 0.4543], ["Hf", 0.1997, 0.3193, 0.8264], ["O", 0.7366, 0.9806, 0.9441], ["O", 0.7542, 0.7576, 0.5966], ["O", 0.5971, 0.9412, 0.8709], ["O", 0.3441, 0.962, 0.6024], ["Hf", 0.5554, 0.2948, 0.6534], ["O", 0.7214, 0.7213, 0.7971], ["Hf", 0.0643, 0.7784, 0.8312], ["O", 0.2431, 0.3198, 0.4787], ["Si", 0.32, 0.945, 0.8214], ["O", 0.188, 0.6925, 0.466], ["O", 0.2314, 0.253, 0.9191], ["O", 0.3687, 0.6539, 0.9054], ["O", 0.5015, 0.9789, 0.4998], ["O", 0.276, 0.0474, 0.5298], ["O", 0.5513, 0.2386, 0.8929], ["Hf", 0.966, 0.1584, 0.8673], ["O", 0.0153, 0.7726, 0.5548], ["O", 0.7698, 0.4979, 0.9341], ["O", 0.2371, 0.5423, 0.548], ["O", 0.6638, 0.1368, 0.826], ["O", 0.914, 0.0483, 0.7292], ["O", 0.8726, 0.3787, 0.4548], ["Hf", 0.8666, 0.62, 0.8827], ["O", 0.8291, 0.009, 0.87], ["Hf", 0.5516, 0.661, 0.9144], ["Hf", 0.796, 0.1091, 0.7719], ["O", 0.1251, 0.1306, 0.4505], ["O", 0.3612, 0.2688, 0.8514], ["O", 0.8858, 0.8733, 0.9906], ["O", 0.1717, 0.9327, 0.8108], ["O", 0.9477, 0.1189, 0.8061], ["O", 0.336, 0.9722, 0.872], ["O", 0.0379, 0.3404, 0.8615], ["O", 0.153, 0.1537, 0.8479], ["O", 0.7993, 0.2454, 0.8868], ["Hf", 0.5104, 0.2265, 0.8184], ["O", 0.0328, 0.5819, 0.737], ["O", 0.7778, 0.5098, 0.7562], ["O", 0.0857, 0.9701, 0.5994], ["O", 0.017, 0.9602, 0.4899], ["O", 0.4637, 0.9354, 0.7254], ["O", 0.4526, 0.2611, 0.5354], ["Hf", 0.9513, 0.842, 0.6096], ["O", 0.9301, 0.1165, 0.9415], ["O", 0.4781, 0.4617, 0.4936], ["O", 0.4199, 0.3879, 0.6782], ["O", 0.2507, 0.2942, 0.5764], ["O", 0.6071, 0.351, 0.5955], ["O", 0.1945, 0.7528, 0.8759], ["Hf", 0.6872, 0.6871, 0.539], ["Hf", 0.3544, 0.1547, 0.5739], ["Hf", 0.3153, 0.3931, 0.5277], ["O", 0.0104, 0.5676, 0.9154], ["Hf", 0.3362, 0.6442, 0.8414], ["O", 0.0588, 0.809, 0.9501], ["Hf", 0.3866, 0.3548, 0.912], ["Hf", 0.7302, 0.8602, 0.843]]}, "structure_after_r2scan": {"lattice_angstrom": [[10.99, 0.0, 0.0], [0.0, 10.99, 0.0], [0.0, 0.0, 31.282]], "sites_fractional": [["Si", 0.0277, 0.0199, 0.4392], ["Si", 0.2186, 0.2369, 0.4327], ["Si", 0.9723, 0.4824, 0.4417], ["Si", 0.2618, 0.7642, 0.4291], ["Si", 0.4626, 0.9659, 0.4474], ["Si", 0.7682, 0.2732, 0.4437], ["Si", 0.5188, 0.5167, 0.4434], ["Si", 0.725, 0.7256, 0.4403], ["Ge", 0.1107, 0.3801, 0.3933], ["Si", 0.3782, 0.1254, 0.4011], ["Ge", 0.1205, 0.8796, 0.3911], ["Si", 0.3809, 0.6198, 0.3956], ["Ge", 0.6223, 0.372, 0.3986], ["Si", 0.8712, 0.1237, 0.4012], ["Ge", 0.6147, 0.8739, 0.4006], ["Si", 0.8734, 0.6274, 0.3979], ["Si", 0.9912, 0.2449, 0.3515], ["Ge", 0.2563, 0.0068, 0.3506], ["Si", 0.9954, 0.7473, 0.3511], ["Ge", 0.2501, 0.5, 0.3511], ["Si", 0.4984, 0.2467, 0.3534], ["Ge", 0.7476, 0.9995, 0.3543], ["Si", 0.5003, 0.7479, 0.3515], ["Ge", 0.7497, 0.5007, 0.352], ["Si", 0.1236, 0.1264, 0.3074], ["Si", 0.3764, 0.3736, 0.3074], ["Si", 0.1236, 0.6264, 0.3074], ["Si", 0.3764, 0.8736, 0.3074], ["Si", 0.6236, 0.1264, 0.3074], ["Si", 0.8764, 0.3736, 0.3074], ["Si", 0.6236, 0.6264, 0.3074], ["Si", 0.8764, 0.8736, 0.3074], ["Si", 0.9986, 0.0014, 0.2645], ["Si", 0.2514, 0.2486, 0.2645], ["Si", 0.9986, 0.5014, 0.2645], ["Si", 0.2514, 0.7486, 0.2645], ["Si", 0.4986, 0.0014, 0.2645], ["Si", 0.7514, 0.2486, 0.2645], ["Si", 0.4986, 0.5014, 0.2645], ["Si", 0.7514, 0.7486, 0.2645], ["Ge", 0.1236, 0.3736, 0.2205], ["Si", 0.3764, 0.1264, 0.2205], ["Ge", 0.1236, 0.8736, 0.2205], ["Si", 0.3764, 0.6264, 0.2205], ["Ge", 0.6236, 0.3736, 0.2205], ["Si", 0.8764, 0.1264, 0.2205], ["Ge", 0.6236, 0.8736, 0.2205], ["Si", 0.8764, 0.6264, 0.2205], ["Si", 0.9986, 0.2486, 0.1757], ["Ge", 0.2514, 0.0014, 0.1757], ["Si", 0.9986, 0.7486, 0.1757], ["Ge", 0.2514, 0.5014, 0.1757], ["Si", 0.4986, 0.2486, 0.1757], ["Ge", 0.7514, 0.0014, 0.1757], ["Si", 0.4986, 0.7486, 0.1757], ["Ge", 0.7514, 0.5014, 0.1757], ["Si", 0.1236, 0.1264, 0.1317], ["Si", 0.3764, 0.3736, 0.1317], ["Si", 0.1236, 0.6264, 0.1317], ["Si", 0.3764, 0.8736, 0.1317], ["Si", 0.6236, 0.1264, 0.1317], ["Si", 0.8764, 0.3736, 0.1317], ["Si", 0.6236, 0.6264, 0.1317], ["Si", 0.8764, 0.8736, 0.1317], ["Si", 0.9947, 0.0052, 0.0884], ["Si", 0.2479, 0.256, 0.0883], ["Si", 0.001, 0.4985, 0.0865], ["Si", 0.2554, 0.7448, 0.0895], ["Si", 0.4971, 0.9979, 0.0897], ["Si", 0.7559, 0.2514, 0.0859], ["Si", 0.5074, 0.4933, 0.0894], ["Si", 0.7551, 0.7465, 0.0858], ["Ge", 0.1046, 0.3562, 0.041], ["Si", 0.3775, 0.1273, 0.0475], ["Ge", 0.1228, 0.8712, 0.0492], ["Si", 0.3825, 0.6143, 0.0481], ["Ge", 0.6269, 0.3715, 0.0399], ["Si", 0.8771, 0.1287, 0.0394], ["Ge", 0.6172, 0.8711, 0.0448], ["Si", 0.886, 0.6268, 0.0379], ["Si", 0.9919, 0.1874, 0.9783], ["Ge", 0.2309, 0.015, 0.0054], ["Si", 0.9939, 0.7814, 0.999], ["Ge", 0.2356, 0.5114, 0.0046], ["Si", 0.5116, 0.2248, 0.0011], ["Ge", 0.7204, 0.0155, 0.9993], ["Si", 0.5106, 0.7259, 0.0047], ["Ge", 0.736, 0.5192, 0.9909], ["O", 0.5113, 0.6587, 0.8477], ["O", 0.5185, 0.4743, 0.9108], ["Hf", 0.2408, 0.7641, 0.9371], ["O", 0.2871, 0.0533, 0.6715], ["Hf", 0.1264, 0.9354, 0.5355], ["Hf", 0.6676, 0.3808, 0.885], ["O", 0.9594, 0.8279, 0.7772], ["O", 0.2315, 0.4656, 0.8647], ["O", 0.2449, 0.7979, 0.537], ["O", 0.7818, 0.7405, 0.7131], ["Hf", 0.1214, 0.6464, 0.5194], ["Hf", 0.0935, 0.4197, 0.9163], ["O", 0.5566, 0.4508, 0.7434], ["Hf", 0.9052, 0.9232, 0.9262], ["Si", 0.1485, 0.56, 0.7558], ["O", 0.1863, 0.418, 0.7683], ["Hf", 0.342, 0.7773, 0.7296], ["O", 0.6083, 0.1344, 0.9764], ["O", 0.2664, 0.9472, 0.9528], ["Hf", 0.5918, 0.5583, 0.7993], ["O", 0.1661, 0.6491, 0.7975], ["O", 0.0134, 0.5309, 0.4884], ["Hf", 0.4161, 0.8732, 0.5432], ["O", 0.1797, 0.8877, 0.7202], ["O", 0.1255, 0.1136, 0.9761], ["O", 0.3984, 0.5319, 0.7943], ["O", 0.5075, 0.1373, 0.6919], ["O", 0.6207, 0.876, 0.6653], ["O", 0.3989, 0.2653, 0.7605], ["Hf", 0.6145, 0.3525, 0.5314], ["Hf", 0.3761, 0.4359, 0.7357], ["O", 0.6121, 0.6345, 0.9794], ["O", 0.5094, 0.7233, 0.5366], ["O", 0.1739, 0.1293, 0.7483], ["O", 0.3796, 0.0499, 0.7953], ["O", 0.2557, 0.4597, 0.9492], ["O", 0.7328, 0.5138, 0.8485], ["Si", 0.6912, 0.3919, 0.7311], ["Hf", 0.8702, 0.6587, 0.7597], ["O", 0.2638, 0.596, 0.7239], ["O", 0.5741, 0.3824, 0.8258], ["O", 0.7017, 0.7281, 0.8937], ["Hf", 0.3494, 0.1012, 0.7317], ["O", 0.711, 0.263, 0.7551], ["Hf", 0.2048, 0.0729, 0.9036], ["O", 0.8035, 0.9559, 0.6177], ["O", 0.4768, 0.1423, 0.6145], ["O", 0.3501, 0.8084, 0.8018], ["O", 0.1854, 0.6603, 0.985], ["O", 0.7681, 0.7666, 0.4883], ["O", 0.6877, 0.3642, 0.681], ["O", 0.443, 0.7708, 0.9605], ["O", 0.7019, 0.5097, 0.5342], ["O", 0.3413, 0.8042, 0.6646], ["O", 0.509, 0.6989, 0.7407], ["Si", 0.6821, 0.874, 0.6165], ["Hf", 0.656, 0.0873, 0.8945], ["Hf", 0.4603, 0.9867, 0.6513], ["O", 0.4255, 0.2865, 0.9661], ["O", 0.6942, 0.9391, 0.7777], ["O", 0.9954, 0.3219, 0.9564], ["Hf", 0.0542, 0.9955, 0.7554], ["O", 0.5589, 0.9158, 0.5915], ["Hf", 0.1953, 0.9021, 0.651], ["O", 0.9377, 0.6242, 0.8237], ["O", 0.0452, 0.794, 0.652], ["O", 0.7095, 0.2484, 0.4909], ["O", 0.9057, 0.7977, 0.8737], ["O", 0.0471, 0.9948, 0.8906], ["Hf", 0.636, 0.8241, 0.7309], ["O", 0.6214, 0.6214, 0.4557], ["O", 0.3533, 0.8622, 0.453], ["Hf", 0.182, 0.3194, 0.8266], ["O", 0.7265, 0.9728, 0.9432], ["O", 0.742, 0.7506, 0.5934], ["O", 0.5813, 0.9357, 0.8702], ["O", 0.3327, 0.9553, 0.5996], ["Hf", 0.5432, 0.2892, 0.6513], ["O", 0.7056, 0.7147, 0.7957], ["Hf", 0.0492, 0.7753, 0.8307], ["O", 0.2451, 0.3196, 0.4746], ["Si", 0.3039, 0.9418, 0.8198], ["O", 0.179, 0.6946, 0.4636], ["O", 0.2161, 0.2519, 0.9146], ["O", 0.3547, 0.6509, 0.9043], ["O", 0.4999, 0.9766, 0.4981], ["O", 0.271, 0.0364, 0.526], ["O", 0.5355, 0.2333, 0.8899], ["Hf", 0.9509, 0.155, 0.8668], ["O", 0.0089, 0.7671, 0.5519], ["O", 0.7557, 0.4917, 0.9332], ["O", 0.2396, 0.5386, 0.5436], ["O", 0.6479, 0.1283, 0.8249], ["O", 0.8977, 0.044, 0.7281], ["O", 0.8734, 0.3754, 0.4512], ["Hf", 0.8523, 0.6144, 0.8818], ["O", 0.8127, 0.0026, 0.8691], ["Hf", 0.5367, 0.6575, 0.9135], ["Hf", 0.779, 0.1035, 0.771], ["O", 0.1253, 0.1297, 0.4473], ["O", 0.3476, 0.2732, 0.848], ["O", 0.8776, 0.8742, 0.99], ["O", 0.1561, 0.9297, 0.8088], ["O", 0.9292, 0.1148, 0.8056], ["O", 0.3197, 0.9714, 0.8701], ["O", 0.0213, 0.3386, 0.8616], ["O", 0.1371, 0.1513, 0.8463], ["O", 0.7823, 0.2383, 0.8858], ["Hf", 0.4964, 0.2215, 0.8164], ["O", 0.018, 0.578, 0.7355], ["O", 0.766, 0.5004, 0.7555], ["O", 0.0731, 0.9666, 0.5962], ["O", 0.0141, 0.9605, 0.4868], ["O", 0.4489, 0.9307, 0.7228], ["O", 0.4518, 0.2541, 0.5311], ["Hf", 0.941, 0.8382, 0.6061], ["O", 0.9222, 0.1113, 0.9392], ["O", 0.481, 0.4564, 0.4909], ["O", 0.4094, 0.3841, 0.6763], ["O", 0.2475, 0.2862, 0.5709], ["O", 0.6005, 0.3415, 0.5933], ["O", 0.182, 0.7514, 0.8742], ["Hf", 0.6802, 0.6813, 0.5351], ["Hf", 0.351, 0.1479, 0.5686], ["Hf", 0.3168, 0.3893, 0.5239], ["O", 0.9962, 0.5661, 0.9149], ["Hf", 0.3205, 0.6387, 0.8405], ["O", 0.0477, 0.8061, 0.9494], ["Hf", 0.3734, 0.3508, 0.9106], ["Hf", 0.7143, 0.8558, 0.8421]]}, "definitions": "The barrier for holes is the channel's valence edge less the insulator's, and that for electrons is the insulator's conduction edge less the channel's. By our own rule, the glass's valence edge passes over one filled level for every 20 anions, which in oxides usually puts it 0.2 to 0.7 eV under the highest, and with nitrogen can put it further. Its conduction edge passes over up to as many empty levels that are spread over fewer than ten atoms.", "run_times": ["r²SCAN and HSE06 on the channel's crystal in our DFT code (8 atoms): 120 s on 16 vCPUs (Intel Xeon).", "melt, quench and vibrations of the glass with PET-MAD, 6 runs (99 atoms): 1,576 to 2,757 s each on 4 vCPUs (AMD EPYC).", "r²SCAN relaxation of the glass in our DFT code, 6 runs (99 atoms): 158 to 299 s each on 16 vCPUs (AMD EPYC, Intel Xeon).", "levels of the glass in our DFT code, once with HSE06 and twice with dielectric-dependent PBE0, 6 runs (99 atoms): 419 to 753 s each on 16 vCPUs (AMD EPYC, Intel Xeon).", "melt and quench of the insulator on the channel with PET-MAD, 10 runs (218 atoms): 478 to 1,137 s each on 16 vCPUs (AMD EPYC, Intel Xeon).", "r²SCAN relaxation of the stack in our DFT code, 10 runs (218 atoms): 146 to 485 s each on 16 vCPUs (AMD EPYC, Intel Xeon)."]}